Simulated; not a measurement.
{"formula": "BaMg2Ge2", "space_group": "I4/mmm", "property": "orbital make-up of the electronic states", "method": {"name": "r²SCAN, with Löwdin's projections of the states", "program": "our DFT code", "known_error": "In our tests on 61 crystals, our DFT code and VASP agreed within 0.05 eV on a centre and 1 point on a share nine times in ten, but another choice of orbitals often changes a share by 10 to 60% of itself, and typically moves a centre by 0.1 eV, or by 0.3 for an early metal's d and 0.7 for a metal's p."}, "notes": ["Our DFT code projects the states on free atoms' orbitals, made orthogonal by Löwdin's method, and our own script averages over energy, so counts and shares are approximate.", "A shell's centre is the mean energy of the middle 80% of its filled states, over all its element's atoms, and its marks are the means around their 10% and 90% points. Its count includes its share of the bonds, so a formally empty shell has one too.", "Energies are from the Fermi level, and states are counted down to −17 eV. A shell may have gaps between its marks, so its centre is a mean and needn't be a level. Weight in a distant band can pull a mark far out, and the centre too.", "Densities of states are of both spins, and are converged to about 5%, except beside narrow peaks and in dips. Those at the Fermi level are averaged over about 0.1 eV, so beside a steep edge they take in its tail.", "The rest of the states lies in shells that aren't named, such as most elements' outer s, or in no orbital, as between the atoms. Most metals' empty p shells aren't projected on, so their neighbours' counts and shares take in part of that weight.", "The empty d shell of Ba is projected on for the shares, and not for the counts.", "The d shell of Ba is wide enough to take in part of the neighbours' states, so its weight at the Fermi level can be too high.", "These states are calculated without spin–orbit coupling, which would split Ba 5p."], "caution": "The crystal's structure or ground state is in some doubt; see the notes after the results.", "structure": {"cell": {"a": 4.667, "c": 11.348}, "sites": [["Ba", "2a", 0, 0, 0], ["Mg", "4d", 0, 0.5, 0.25], ["Ge", "4e", 0, 0, 0.3839]], "relaxed_in": "r²SCAN", "starting_structure": "a measured one from the Crystallography Open Database"}, "values": {"filled_shells": {"Ba 5p": {"electrons_per_atom": 6.0, "centre_eV": -14.0, "lower_mark_eV": -14.1, "upper_mark_eV": -13.5}, "Ge 4s": {"electrons_per_atom": 1.7, "centre_eV": -8.59, "lower_mark_eV": -9.7, "upper_mark_eV": -5.2}, "Ge 4p": {"electrons_per_atom": 4.0, "centre_eV": -2.38, "lower_mark_eV": -5.0, "upper_mark_eV": -0.9}}, "states_at_the_fermi_level_per_eV_per_atom": 0.17, "mean_states_per_eV_per_atom_in_ranges_from_the_fermi_level": {"−1.5 to 0 eV": 0.33, "−0.3 to 0 eV": 0.16, "0 to 0.3 eV": 0.33, "0 to 1.5 eV": 0.32}, "shares_at_the_fermi_level_percent": {"Ge 4p": 49, "Ba 5d": 29, "Ge 4s": 6, "the rest": 16}, "states_at_the_fermi_level_per_eV_per_atom_of_its_element": {"Ba 5d": 0.25, "Ge 4s": 0.026, "Ge 4p": 0.22}}, "ground_state": {"method": "r²SCAN", "program": "our DFT code", "energy_above_hull_meV_per_atom": 0, "magnetic_order": "none"}, "notes_on_the_results": {"notes": ["Within 1.5 eV of the Fermi level the density of states, per eV and atom and averaged over about 0.1 eV, is highest (0.59) at the lower end of that range. Within 1.5 eV of the Fermi level it is lowest (0.15) at −0.05 eV.", "The remaining notes are on the crystal's structure and ground state.", "Learned potentials relaxed some other structures of this formula and put them higher, and DFT didn't calculate them, so one may still be lower."]}, "run_times": {"this_property": ["Our DFT code, r²SCAN single point with density of states, 2 runs (5 atoms, 8×8×8 k-mesh, 15×15×15 k-mesh for the density of states): 14 s each on 4 vCPUs (AMD EPYC).", "Of these, the runs added for the analysis of the shells used 56 vCPU-seconds.", "Of these, the runs added for the analysis of the Fermi level used 56 vCPU-seconds."]}}